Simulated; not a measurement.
{"property": "binding of a point defect to a dislocation", "host": "AlAs", "host_structure": "zinc-blende", "dislocation": "90° Shockley partial", "burgers_vector": "1/6⟨112⟩, 2.32 Å long", "line": "⟨110⟩", "glide_plane": "{111}", "core": "Al core", "form": "glide set, with the double-period reconstruction", "defect": "B in place of Al", "series": ["Substitutes for Al, and its vacancy, at the 90° Shockley partial (Al core; double period) in AlAs, by defect", "B in place of Al at the dislocations of AlAs, by dislocation"], "definition": "The defect's energy in the perfect crystal less that at its best place found at the core, each over the same cell without it, so that a positive value means attraction. The defect is defined by the atoms added and removed, and may take any shape. The main value has the Fermi level at the middle of each method's own gap, and on each side the charge that HSE06 makes stable there, among those found. The cores' own bands keep their filling.", "cell": "A periodic cell of 576 atoms, 16.1 Å long along the line, has two straight dislocations of opposite sign, joined by a ribbon of intrinsic stacking fault. Each lies 20 Å from the nearest other, and the cell was strained to cancel its mean stress, except along the line. The two cores are chemically unlike, and can carry opposite charges, which shifts each one's electrostatic potential. One dislocation takes the defect.", "method": "Plane-wave PAW DFT in our DFT code, at 0 K, with no vibrations or spin–orbit coupling. Every run has a cutoff of 330 eV (the middle of its fade, and below the program's default for many elements), with our DFT code's larger frozen core for As, and Gaussian smearing of 0.01 eV. r²SCAN relaxed the structures, at its own lattice. The values in HSE06 and a dielectric-dependent r²SCAN hybrid (12.1% exact exchange, which is 1/ε∞ in r²SCAN) are single points on those. Each supercell's energy follows our DFT code's search for lower electronic states, magnetic ones included. The reference is a perfect supercell of 576 atoms with the same length along the line. Forces are under 0.02 eV/Å, at the k-point (¼, ¼, ¼). Charged cells have Kumagai and Oba's correction, with r²SCAN's static permittivity (a mean of 10.3), and the two cells are aligned by the potential at the atoms farthest from the cores. A charge counts only where our own test finds its carriers bound to the defect, and not spread through the cell or along a core. A carrier that only a hybrid's own relaxation would trap is missed.", "search": "At the core the learned potential PET-MAD made 64 relaxations, from unlike sites and from random leaps. At each charge of the main search another learned potential relaxed 44 starts. DFT relaxed 26 structures: the lowest of those and some sites picked for their strain or bonding, and at other charges its own lowest and some with a bond opened. The perfect crystal was searched likewise, with 6 in DFT.", "known_errors": "This kind of calculation missed its small check against measurements. In Si, r²SCAN binds neutral O 44% and neutral B 90% more strongly than measured, and neutral Au 53% more weakly, though measurements average over sites. A weaker check of sites, mostly against images of nitride alloys, passed with 9 of 10: in eight cases in GaN, AlN and diamond (four from one experiment) r²SCAN puts the solute on the observed side of the core, as its size alone would, and in GaN it picks the dislocation that gathers more Al, but not the one that gathers more Mg. Binding energies in other hosts, and the charge levels, are unchecked. In 15 repeats, a cell with 1.8 times the atoms changed r²SCAN's binding by 0.025 eV (3%) on average, and by up to 0.08 eV (20%) for a charged dopant in GaAs. In 5, a longer line changed it by 0.016 eV (1%) on average. In 29 random cases, two searches from different seeds, one twice as wide and neither with exchanges of atoms, gave main values within 0.05 eV in 25. For a vacancy and an interstitial in SiC they differed by 0.6 and 0.7 eV (19 and 66%). In 6 cases the energy at some charge differed by over 0.1 eV, so the other charges and the levels are less sure. On 67 bindings in 14 semiconductors, r²SCAN in VASP differed by 0.024 eV (2%) on average, and at most by 0.18 eV (43%), for Cu in InP. That leaves out five in which VASP ended in another spin state, and those in which it gave no value. In 58 tests of r²SCAN, PBEsol and RPBE on small cells, these settings gave forces within 0.5% of those at 600 eV with the default cores.", "charge": {"at_the_core": 0, "in_the_perfect_crystal": 0}, "binding_energy_eV": {"r²SCAN": 0.64, "HSE06": 0.59, "dielectric-dependent r²SCAN hybrid": 0.65}, "agreement": "All find attraction. They span 0.06 eV, or 10% of their mean size.", "by_charge": {"+3": {"r²SCAN at the core": "3 As + 1 Al at 2.13–2.23 Å, 1.0 μB, but not stable while the clean core is neutral, so the core itself may hold these carriers", "r²SCAN in the perfect crystal": "not calculated"}, "+2": {"r²SCAN at the core": "3 As + 1 Al at 2.13–2.23 Å, 0.0 μB, but not stable while the clean core is neutral, so the core itself may hold these carriers", "r²SCAN in the perfect crystal": "leaves holes in a band"}, "+1": {"r²SCAN at the core": "3 As + 1 Al at 2.13–2.25 Å, 1.0 μB, but not stable while the clean core is neutral, so the core itself may hold these carriers", "r²SCAN in the perfect crystal": "not calculated"}, "0": {"r²SCAN at the core": "3 As + 1 Al at 2.13–2.26 Å, 0.0 μB", "r²SCAN in the perfect crystal": "4 As at 2.17–2.18 Å, 0.0 μB", "binding_eV": {"r²SCAN": 0.64, "HSE06": 0.59}}, "−2": {"r²SCAN at the core": "changes the other dislocation's bonds, probably by passing carriers to it", "r²SCAN in the perfect crystal": "leaves electrons in a band"}}, "charge_levels": {"about": "Transitions between the charges that count, in eV above the perfect crystal's valence edge, so with no shallow, hydrogen-like ones. HSE06 has only the charges that r²SCAN makes stable in or near its gap, at the core or in the crystal. The core's are given only within the window in which the clean core stays neutral, as judged by the clean array's bands and by opening a bond to trap two carriers. Here it's narrowed by a deeper trap, which separate runs found by relaxing a guest's charged form without the guest.", "r²SCAN": {"crystal's_gap": 1.81, "in_the_perfect_crystal": "none found", "window": [0.81, 1.29], "at_the_core": "none found", "binding_eV_with_the_Fermi_level_at_the_window's_ends": [0.66, 0.64]}, "HSE06": {"crystal's_gap": 2.09, "in_the_perfect_crystal": "none found", "window": [0.97, 1.68], "at_the_core": "none found", "binding_eV_with_the_Fermi_level_at_the_window's_ends": [0.65, 0.59]}}, "by_place": {"about": "r²SCAN's binding at each unlike place that it relaxed, with the charge 0 there and in the perfect crystal. It leaves out 1 where the defect didn't hold that charge or the other dislocation changed, which may be lower.", "columns": ["x from the core's middle (Å)", "y", "the clean site's volume (% over the crystal's)", "nearest atoms", "binding (eV)"], "rows": [[2.9, 0.7, 6.2, "3 As + 1 Al at 2.13–2.26 Å", 0.64], [-0.8, 0.7, 1.8, "3 As + 1 Al at 2.14–2.23 Å", 0.59], [-3.2, 0.7, 5.0, "3 As + 1 Al at 2.14–2.24 Å", 0.59], [-1.3, 3.8, -5.0, "4 As at 2.13–2.20 Å", 0.31], [9.2, -9.4, 0.0, "4 As at 2.17–2.18 Å", 0.0, "between the dislocations"], [-0.4, -2.8, 6.4, "4 As at 2.17–2.30 Å", -0.52]]}, "structures_in_r²SCAN": {"about": "Of the main states. Atoms are given in Å from the guest, with z along the line, and at the core y normal to {111}. The crystal's nearest neighbours are 2.46 Å apart. A Löwdin charge depends on its basis, and suits only a comparison of the two places.", "clean_core": {"period_ang": 8.03, "in_8.03_ang_of_line": {"rings_of_3_4_5_or_7_atoms": {"5": 4, "7": 8}, "atoms_without_their_four_usual_neighbours": {"Al bonded to 1 Al and 3 As": 4}}, "shortest_and_longest_bonds_ang": {"Al–As": [2.4, 2.6], "Al–Al": [2.57, 2.58]}, "least_and_greatest_bond_angle_deg": [92, 136]}, "at_the_core": {"ang_from_the_core's_middle": 3.0, "side": "the extra half-plane's (compressed)", "clean_site's_Voronoi_volume_percent_over_the_crystal's": 6.2, "clean_site's_neighbours": {"Al": 1, "As": 3}, "electron's_potential_energy_at_the_clean_site_over_the_far_atoms'_eV": 1.02, "nearest_atoms": "3 As + 1 Al at 2.13–2.26 Å", "ang_off_its_site": 0.09, "host_atoms_that_moved_over_0.3_bonds": 0, "Lowdin_charge_e": -0.5, "moment_added_to_the_cell_muB": 0.0, "atoms": ["B 0.00 0.00 0.00", "As 0.35 2.09 -0.26", "As 1.11 -0.93 1.57", "Al -2.06 -0.07 0.84", "As 0.81 -0.90 -1.90", "Al -0.77 3.10 1.67", "Al 0.07 -0.25 3.71", "Al 0.64 -3.39 1.64", "Al -0.75 2.96 -2.30", "Al 3.46 -0.24 1.70", "As -3.71 -1.06 -0.68", "Al 3.26 -0.24 -2.21", "Al 2.61 3.01 -0.29", "As -3.00 2.18 1.57", "As -2.19 -1.04 3.26", "Al 0.59 -3.39 -2.21", "Al 0.03 -0.27 -4.19", "As 0.31 2.21 3.69"]}, "in_the_perfect_crystal": {"nearest_atoms": "4 As at 2.17–2.18 Å", "ang_off_its_site": 0.0, "host_atoms_that_moved_over_0.3_bonds": 0, "Lowdin_charge_e": -0.33, "moment_added_to_the_cell_muB": 0.0, "relaxation_volume_from_the_cell's_pressure_ang3": -20.9, "atoms": ["B 0.00 0.00 0.00", "As 0.00 2.17 0.00", "As -2.05 -0.73 0.00", "As 1.02 -0.72 -1.78", "As 1.02 -0.72 1.78", "Al -1.14 3.20 1.97", "Al -1.14 3.20 -1.97", "Al -3.39 0.01 1.97", "Al -3.39 0.01 -1.97", "Al 2.28 3.20 0.00", "Al -2.26 -3.21 0.00", "Al 1.13 -3.21 -1.96", "Al 1.13 -3.21 1.96", "Al 3.41 0.01 1.96", "Al 3.41 0.01 -1.96", "Al -0.01 0.00 3.94", "Al -0.01 0.00 -3.94"]}}, "run_times": ["r²SCAN relaxation of the host alone in the dipole's cell, with a search for lower electronic states, in our DFT code (576 atoms): 30 s on one H100.", "a search of a defect's sites and shapes, with the learned potential PET-MAD, 2 runs (576 atoms): 118 to 177 s each on 16 vCPUs (Intel Xeon).", "r²SCAN relaxation of the defect in the dipole's cell, with a search for lower electronic states, in our DFT code, 26 runs (576 atoms): 28 to 82 s each on one H100.", "relaxations with a learned potential, and not DFT, 8 runs (576 atoms): 2 to 8 s each on one shared H100.", "r²SCAN relaxation of the host after the guest has left, in the dipole's cell, with a search for lower electronic states, in our DFT code, 2 runs (576 atoms): 46 to 56 s each on one H100.", "HSE06 single point of the defect in the dipole's cell, with a search for lower electronic states, in our DFT code, 4 runs (576 atoms): 49 to 51 s each on one H100.", "HSE06 single point of the host alone in the dipole's cell, with a search for lower electronic states, in our DFT code (576 atoms): 49 s on one H100.", "r²SCAN relaxation of carriers that the clean core traps, in the dipole's cell, with a search for lower electronic states, in our DFT code, 2 runs (576 atoms): 29 to 52 s each on one H100.", "HSE06 single point of carriers that the clean core traps, in the dipole's cell, with a search for lower electronic states, in our DFT code (576 atoms): 49 s on one H100.", "dielectric-dependent r²SCAN hybrid single point of the defect in the dipole's cell, with a search for lower electronic states, in our DFT code (576 atoms): 69 s on one H100.", "dielectric-dependent r²SCAN hybrid single point of the host alone in the dipole's cell, with a search for lower electronic states, in our DFT code (576 atoms): 77 s on one H100.", "r²SCAN relaxation of the host alone in the perfect supercell, with a search for lower electronic states, in our DFT code (576 atoms): 24 s on one H100.", "r²SCAN relaxation of the defect in the perfect supercell, with a search for lower electronic states, in our DFT code, 6 runs (576 atoms): 26 to 39 s each on one H100.", "HSE06 single point of the defect in the perfect supercell, with a search for lower electronic states, in our DFT code (576 atoms): 51 s on one H100.", "HSE06 single point of the host alone in the perfect supercell, with a search for lower electronic states, in our DFT code (576 atoms): 50 s on one H100.", "dielectric-dependent r²SCAN hybrid single point of the defect in the perfect supercell, with a search for lower electronic states, in our DFT code (576 atoms): 70 s on one H100.", "dielectric-dependent r²SCAN hybrid single point of the host alone in the perfect supercell, with a search for lower electronic states, in our DFT code (576 atoms): 72 s on one H100."]}